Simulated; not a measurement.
{"material": "Fm-3m LaBi(100) on Cmcm CsCuO(010)", "family": "metals on semiconductors and insulators", "design": {"substrate": "CsCuO", "film": "LaBi", "fit": 1}, "method": "One abrupt interface between two stoichiometric slabs in vacuum, at 0 K, with the film strained to the substrate. Indices are on the axes of each space group's standard setting. Each crystal was relaxed beforehand in r²SCAN+rVV10 in VASP. The learned potential PET-MAD ranked its faces and endings, and with D3 chose the arrangement, and but for magnetic metals and some other magnets set the film's thinning and inner displacements and each slab's far face, which DFT holds as they are. r²SCAN+rVV10 in our DFT code (PAW, 480 eV, dipole correction) relaxed up to 6 Å on each side of the interface, and the same atoms of each slab alone, for up to three pairs of endings. The values are those of the pair with the highest work of separation less the cost of its two cuts, which is the potential's less what the bare slabs gain in DFT. Band edges are those of the unstrained bulk crystals in HSE06, plus any spin–orbit shift from r²SCAN in VASP, lined up by the atoms' potentials in each slab's middle, and followed to the interface along any field there.", "check_against_measurements": {"summary": "The barriers were compared with published measurements on 249 pairs, whatever face was measured and with a pair's two barriers related by its measured gap, and were 0.45 eV off for electrons and 0.53 for holes (root mean square), with the largest misses on wide gaps. Their differences between two substrates under one metal beat predicting none, though for electrons only narrowly without the gaps of over 5 eV, but those between two metals on one substrate didn't: they were 0.44 eV off against 0.38, though 70% of those measured at 0.2 eV or more had the right sign. The works were compared with those of 62 pairs, mostly from liquid drops on ceramics or glass and then raised by 28% (the median by which the solid metals' calculated surface energies exceed their liquids' measured surface tensions), and were 0.76 J/m² too high on average, most of all on nitrides, SiC and diamond, and their differences were worse than predicting none (1.04 against 0.54 J/m²). The dipole is unchecked. Where two metals' barriers were calculated to differ by 0.65 eV or more, the measured difference was typically a third of that, so a ranking of metals is the calculation's, and may not hold in real contacts. The 25 electron barriers that were calculated at 0.6 eV or less, with 1.5 eV or more for holes, were 0.5 eV too low on average. About a fifth of the library was added after this comparison: most of its magnets, ordered alloys and semimetals, every crystal of over 24 atoms, and those with Pr, Nd or a noble gas. Eleven electron barriers with those metals, seven of them Cr's, were then 0.77 eV off, or 0.43 without Cr on BN, which was 2.2 eV too low. Three more were stopped unfinished.", "properties": {"electron barrier": {"bar": "missed, with an error in a change of substrate of 0.63 eV, against a bar of 0.40 and 1.31 for predicting no change", "least_change_taken_as_resolved": "0.65 eV"}, "hole barrier": {"bar": "missed, with an error in a change of substrate of 0.80 eV, against a bar of 0.40 and 1.71 for predicting no change", "least_change_taken_as_resolved": "0.8 eV"}}, "failed": {"a barrier's change between two metals on one substrate": "an error of 0.44 eV, against a bar of 0.40 and 0.38 for predicting no change", "work of separation": "an error in a change of 1.04 J/m², against a bar of 0.45 and 0.54 for predicting no change"}}, "known_limit": "Against measurements of liquid metals on crystals with a gap, this method's works of separation did worse than predicting no change. They are those of ideal, clean faces, and can be many times the measured ones, above all on diamond, SiC and nitrides.", "warnings": ["Nothing tests how far the two crystals would react in time, or whether this interface could be grown. Other faces, endings or oxygen contents can give very different values."], "caution": "Some of these results are doubtful; see the notes after them.", "substrate": {"formula": "CsCuO", "space_group": "Cmcm", "lattice_lengths_A": [6.007, 10.218, 4.916], "face": "(010)", "cells_in_the_ending": 1, "outer_planes_before_relaxing": "Cs, O at 0.5 Å, Cu₂ at 1.8 Å", "on_the_relaxed_bare_face": "each element's outermost atom lies at a depth of 0.0 Å for Cs, 0.4 Å for O and 1.7 Å for Cu", "hse06_gap_eV": 2.19, "r2scan_rvv10_gap_without_spin_orbit_coupling_eV": 1.18, "spin_orbit_coupling_included": true, "bare_ionisation_energy_eV": 2.48, "bare_electron_affinity_eV": 0.3}, "film": {"formula": "LaBi", "space_group": "Fm-3m", "lattice_lengths_A": [6.63, 6.63, 6.63], "face": "(100)", "cells_in_the_ending": 1, "outer_planes_before_relaxing": "LaBi, LaBi at 3.3 Å", "on_the_relaxed_bare_face": "each element's outermost atom lies at a depth of 0.0 Å for Bi and 0.2 Å for La", "note": "The lattice lengths are the unstrained crystal's, and the bare levels the strained film's.", "bare_work_function_eV": 3.72}, "fit": "4 cells of LaBi(100) on 3 of CsCuO(010), with [011] along [001], in 88.6 Å² and 122 atoms; the film is strained by +4.9% and −3.9% in the plane and +0.1% along its normal", "values": {"electron_barrier_eV": 0.09, "hole_barrier_eV": 2.1, "work_of_separation_J_per_m2": 0.65, "shortest_distance_across_A": 2.32, "interface_dipole_eV": 3.33}, "standard_errors": {"electron_barrier_eV": 0.2, "hole_barrier_eV": 0.2, "interface_dipole_eV": 0.2}, "definitions": {"electron_barrier_eV": "The substrate's conduction edge less the Fermi level.", "hole_barrier_eV": "The Fermi level less the substrate's valence edge.", "work_of_separation_J_per_m2": "The energy to part the interface into two relaxed slabs, with the film still strained.", "shortest_distance_across_A": "The shortest distance between an atom of the substrate and one of the film.", "interface_dipole_eV": "How far joining raises the film's levels against the substrate's, from where a common vacuum level puts them.", "standard_errors": "Rough allowances for tied endings, a field in a slab, charge in r²SCAN's bands or a semimetal's gap on the k-mesh. They aren't statistical, and leave out the method's own error."}, "search": ["the learned potential PET-MAD, with D3's dispersion, relaxed 32 placings, and has a work of separation of 0.69 J/m² for this one", "CsCuO ends, before relaxing and in one cell of its face, in Cs, O at 0.5 Å, Cu₂ at 1.8 Å", "LaBi ends, before relaxing and in one cell of its face, in LaBi, LaBi at 3.3 Å"], "other_endings": [], "bonding": "shortest distance across 2.32 Å (La–O, the film's atom first); contacts within 1.17 times their covalent radii and 0.7 Å of both atoms' shortest: La–O 3.4 per nm² at 2.32–2.37 Å, La–Cs 1.1 per nm² at 3.34 Å, Bi–Cs 4.5 per nm² at 3.82–3.87 Å", "structure": {"cell_A": [[4.916, 0.0, 0.0], [0.0, 18.02, 0.0], [0.0, 0.0, 50.4]], "symbols": "Cs O Cu Cu O Cs Cs O Cu Cu O Cs Cs O Cu Cu O Cs Cs O Cu Cu O Cs Cs O Cu Cu O Cs Cs O Cu Cu O Cs Cs O Cu Cu O Cs Cs O Cu Cu O Cs Cs O Cu Cu O Cs Cs O Cu Cu O Cs Cs O Cu Cu O Cs Cs O Cu Cu O Cs Cs O Cu Cu O Cs Cs O Cu Cu O Cs Cs O Cu Cu O Cs La Bi La Bi La Bi La Bi La Bi La Bi La Bi La Bi La Bi La Bi La Bi La Bi La Bi La Bi La Bi La Bi", "substrate_atoms": 90, "positions_from_the_learned_potential_A": [[3.67, 3.02, 7.04], [3.69, 0.03, 7.6], [0.01, 0.01, 8.9], [2.45, 0.01, 8.91], [1.23, 18.01, 10.25], [1.22, 3.01, 10.79], [3.69, 0.0, 12.18], [3.69, 3.0, 12.67], [0.0, 3.0, 14.01], [2.46, 3.0, 14.01], [1.23, 3.0, 15.36], [1.23, 0.0, 15.85], [3.69, 3.0, 17.28], [3.69, 0.0, 17.78], [0.0, 0.0, 19.12], [2.46, 0.0, 19.12], [1.23, 0.0, 20.47], [1.23, 3.0, 20.96], [3.69, 0.0, 22.39], [3.69, 3.0, 22.89], [0.0, 3.0, 24.23], [2.46, 3.0, 24.23], [1.23, 3.0, 25.58], [1.23, 0.0, 26.07], [3.69, 2.95, 27.29], [3.63, 17.95, 28.2], [4.85, 0.14, 29.52], [2.41, 0.13, 29.52], [1.17, 0.43, 30.85], [1.25, 3.21, 30.11], [3.67, 9.03, 7.04], [3.69, 6.04, 7.6], [0.01, 6.02, 8.9], [2.45, 6.02, 8.91], [1.23, 6.0, 10.25], [1.22, 9.01, 10.79], [3.69, 6.01, 12.18], [3.69, 9.01, 12.67], [0.0, 9.01, 14.01], [2.46, 9.01, 14.01], [1.23, 9.01, 15.36], [1.23, 6.01, 15.85], [3.69, 9.01, 17.28], [3.69, 6.01, 17.78], [0.0, 6.01, 19.12], [2.46, 6.01, 19.12], [1.23, 6.01, 20.47], [1.23, 9.01, 20.96], [3.69, 6.01, 22.39], [3.69, 9.01, 22.89], [0.0, 9.01, 24.23], [2.46, 9.01, 24.23], [1.23, 9.01, 25.58], [1.23, 6.01, 26.07], [3.69, 9.05, 27.29], [3.66, 6.0, 28.02], [4.87, 6.02, 29.36], [2.45, 6.03, 29.36], [1.2, 6.04, 30.72], [1.23, 8.85, 30.11], [3.67, 15.03, 7.04], [3.69, 12.05, 7.6], [0.01, 12.02, 8.9], [2.45, 12.03, 8.91], [1.23, 12.01, 10.25], [1.22, 15.02, 10.79], [3.69, 12.01, 12.18], [3.69, 15.02, 12.67], [0.0, 15.02, 14.01], [2.46, 15.02, 14.01], [1.23, 15.02, 15.36], [1.23, 12.01, 15.85], [3.69, 15.02, 17.28], [3.69, 12.01, 17.78], [0.0, 12.01, 19.12], [2.46, 12.01, 19.12], [1.23, 12.01, 20.47], [1.23, 15.02, 20.96], [3.69, 12.01, 22.39], [3.69, 15.02, 22.89], [0.0, 15.02, 24.23], [2.46, 15.02, 24.23], [1.23, 15.02, 25.58], [1.23, 12.01, 26.07], [3.69, 15.01, 27.39], [3.64, 12.06, 28.18], [4.86, 11.91, 29.51], [2.42, 11.9, 29.51], [1.18, 11.66, 30.85], [1.24, 15.01, 30.59], [3.65, 8.28, 43.21], [1.2, 10.53, 43.36], [1.2, 10.53, 40.07], [3.65, 8.27, 40.0], [3.65, 8.29, 36.5], [1.19, 10.54, 36.65], [1.18, 10.92, 33.04], [3.65, 8.45, 33.15], [3.65, 3.78, 43.21], [1.2, 6.03, 43.36], [1.2, 6.03, 40.07], [3.65, 3.77, 40.0], [3.65, 3.78, 36.5], [1.19, 6.03, 36.59], [1.2, 6.03, 33.01], [3.65, 3.62, 33.15], [3.65, 17.29, 43.21], [1.2, 1.52, 43.36], [1.2, 1.52, 40.07], [3.65, 17.28, 40.0], [3.65, 17.36, 36.75], [1.19, 1.52, 36.65], [1.18, 1.17, 33.05], [3.64, 17.08, 33.46], [3.65, 12.79, 43.21], [1.2, 15.04, 43.36], [1.2, 15.04, 40.07], [3.65, 12.78, 40.0], [3.65, 12.74, 36.75], [1.18, 15.04, 37.0], [1.18, 15.06, 34.01], [3.64, 13.03, 33.46]], "relaxed_positions_A": [[3.67, 3.02, 7.04], [3.69, 0.03, 7.6], [0.01, 0.01, 8.9], [2.45, 0.01, 8.91], [1.23, 18.01, 10.25], [1.22, 3.01, 10.79], [3.69, 0.0, 12.18], [3.69, 3.0, 12.67], [0.0, 3.0, 14.01], [2.46, 3.0, 14.01], [1.23, 3.0, 15.36], [1.23, 0.0, 15.85], [3.69, 3.0, 17.28], [3.69, 0.0, 17.78], [0.0, 0.0, 19.12], [2.46, 0.0, 19.12], [1.23, 0.0, 20.47], [1.23, 3.0, 20.96], [3.69, 0.0, 22.39], [3.69, 3.0, 22.89], [0.0, 3.0, 24.23], [2.46, 3.0, 24.23], [1.23, 3.0, 25.58], [1.23, 0.0, 26.07], [3.69, 2.96, 27.36], [3.65, 17.94, 28.17], [4.87, 0.14, 29.5], [2.43, 0.14, 29.5], [1.19, 0.44, 30.82], [1.24, 3.22, 30.13], [3.67, 9.03, 7.04], [3.69, 6.04, 7.6], [0.01, 6.02, 8.9], [2.45, 6.02, 8.91], [1.23, 6.0, 10.25], [1.22, 9.01, 10.79], [3.69, 6.01, 12.18], [3.69, 9.01, 12.67], [0.0, 9.01, 14.01], [2.46, 9.01, 14.01], [1.23, 9.01, 15.36], [1.23, 6.01, 15.85], [3.69, 9.01, 17.28], [3.69, 6.01, 17.78], [0.0, 6.01, 19.12], [2.46, 6.01, 19.12], [1.23, 6.01, 20.47], [1.23, 9.01, 20.96], [3.69, 6.01, 22.39], [3.69, 9.01, 22.89], [0.0, 9.01, 24.23], [2.46, 9.01, 24.23], [1.23, 9.01, 25.58], [1.23, 6.01, 26.07], [3.68, 9.06, 27.36], [3.67, 6.01, 28.0], [4.87, 6.02, 29.36], [2.46, 6.02, 29.36], [1.21, 6.03, 30.71], [1.23, 8.84, 30.14], [3.67, 15.03, 7.04], [3.69, 12.05, 7.6], [0.01, 12.02, 8.9], [2.45, 12.03, 8.91], [1.23, 12.01, 10.25], [1.22, 15.02, 10.79], [3.69, 12.01, 12.18], [3.69, 15.02, 12.67], [0.0, 15.02, 14.01], [2.46, 15.02, 14.01], [1.23, 15.02, 15.36], [1.23, 12.01, 15.85], [3.69, 15.02, 17.28], [3.69, 12.01, 17.78], [0.0, 12.01, 19.12], [2.46, 12.01, 19.12], [1.23, 12.01, 20.47], [1.23, 15.02, 20.96], [3.69, 12.01, 22.39], [3.69, 15.02, 22.89], [0.0, 15.02, 24.23], [2.46, 15.02, 24.23], [1.23, 15.02, 25.58], [1.23, 12.01, 26.07], [3.69, 15.02, 27.46], [3.65, 12.09, 28.16], [4.87, 11.9, 29.5], [2.43, 11.9, 29.5], [1.19, 11.62, 30.81], [1.23, 15.02, 30.55], [3.65, 8.29, 43.12], [1.19, 10.54, 43.26], [1.19, 10.54, 39.98], [3.65, 8.28, 39.91], [3.65, 8.29, 36.46], [1.19, 10.54, 36.57], [1.19, 10.87, 33.06], [3.66, 8.45, 33.06], [3.65, 3.79, 43.12], [1.19, 6.04, 43.26], [1.19, 6.04, 39.98], [3.65, 3.78, 39.91], [3.65, 3.78, 36.46], [1.19, 6.03, 36.54], [1.19, 6.03, 33.03], [3.66, 3.62, 33.06], [3.65, 17.3, 43.12], [1.19, 1.53, 43.26], [1.19, 1.53, 39.98], [3.65, 17.29, 39.91], [3.65, 17.36, 36.66], [1.19, 1.53, 36.57], [1.19, 1.2, 33.06], [3.64, 17.07, 33.32], [3.65, 12.8, 43.12], [1.19, 15.05, 43.26], [1.19, 15.05, 39.98], [3.65, 12.79, 39.91], [3.65, 12.73, 36.66], [1.19, 15.04, 36.9], [1.19, 15.04, 33.9], [3.65, 13.01, 33.31]], "largest_force_eV_per_A": 0.048}, "notes_on_the_results": {"warnings": ["Alone, the slab of CsCuO has states deep in its gap, as a face that isn't fully reconstructed does. Its bare levels, the dipole and the work may therefore be far from a real surface's, and so may the line-up where the crystals hardly bond.", "The Fermi level has reached r²SCAN's own conduction band, whose carriers hold it back, so the barriers are less sure. The edges are read just behind the relaxed atoms.", "LaBi has few states at its Fermi level, which its faces, strain or doping can therefore move, and it's calculated without spin–orbit coupling.", "The calculated cell of CsCuO differs in shape from its measured one by over 5%, so the fit and the strains may not be the real crystal's."]}, "run_times": ["structure search with the learned potential PET-MAD and D3 (122 atoms): 178 s on 16 vCPUs (Intel Xeon).", "r²SCAN+rVV10 potentials and edges of a bulk crystal in our DFT code (6 atoms): 5 s on 16 vCPUs (AMD EPYC).", "HSE06 band edges of a bulk crystal in our DFT code (6 atoms): 8 s on 16 vCPUs (AMD EPYC).", "r²SCAN+rVV10 relaxation of a slab in our DFT code (122 atoms): 8,697 s on 16 vCPUs (Intel Xeon).", "r²SCAN+rVV10 single point of a slab in our DFT code, 2 runs (90 to 122 atoms): 202 to 380 s each on 60 vCPUs (Intel Xeon).", "r²SCAN+rVV10 relaxation of a slab in our DFT code, 2 runs (32 to 90 atoms): 114 to 215 s each on 16 vCPUs (Intel Xeon).", "r²SCAN+rVV10 single point of a slab in our DFT code (32 atoms): 96 s on 16 vCPUs (Intel Xeon)."]}